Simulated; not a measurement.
{"formula": "Na6CaBr8", "space_group": "Fm-3m", "property": "Bader charges", "method": {"name": "r²SCAN+rVV10, with Bader's analysis of the density", "program": "our DFT code", "known_error": "In our tests on over 100 crystals, our DFT code's and VASP's mean charges of an element differed by 0.01 e in the median, and by about 0.3 e at most, in perchlorates, where our DFT code's match a calculation with all the electrons."}, "notes": ["A Bader charge is not an oxidation state: in a salt it's usually smaller, and in an alloy it also counts how the atoms share the space.", "Our own script averages the atoms' charges, and gives any maximum of the density on a bond between two like atoms of a non-metal or metalloid to those atoms.", "The remaining notes are on the crystal's structure and ground state.", "The gap of a halide in r²SCAN+rVV10 is typically 25 to 35% too narrow, by our tests."], "structure": {"cell": {"a": 11.808}, "sites": [["Na", "24d", 0, 0.25, 0.25], ["Ca", "4a", 0, 0, 0], ["Br", "8c", 0.25, 0.25, 0.25], ["Br", "24e", 0.2441, 0, 0]], "relaxed_in": "r²SCAN+rVV10", "starting_structure": "a calculated one from the Alexandria database"}, "values": {"mean_charges_e": {"Na": 0.87, "Ca": 1.55, "Br": -0.85}, "mean_basin_volumes_Å3": {"Na": 9.5, "Ca": 13.4, "Br": 42.2}}, "ground_state": {"method": "r²SCAN+rVV10", "program": "our DFT code", "energy_above_hull_meV_per_atom": 1, "magnetic_order": "none"}, "run_times": {"this_property": ["Our DFT code, r²SCAN+rVV10 single point with Bader charges (15 atoms, 5×5×5 k-mesh): 24 s on 4 vCPUs (Intel Xeon)."]}}